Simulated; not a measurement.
{"material": "amorphous SiO₂/largely crystalline HfO₂ with an oxide layer of Dy, at 10.9×10¹⁴ cations/cm²", "family": "thinner and thicker dipole layers between amorphous silica and largely crystalline hafnia", "design": {"dopant": "Dy", "codopant": null, "share": 50, "cations": 12}, "added_cations_1e14_per_cm2": {"Dy": 10.88}, "method": "Learned potentials made this structure. NEP89 quenched the two films, and PET-MAD relaxed them, and then, with every mass set to 25 u, melted the middle of the stack at 5000 K, held it at 3200 K for 4.5 ps, cooled it to 1400 K in 9 ps and then to 100 K, and relaxed it. r²SCAN in our DFT code at 500 eV (PAW, Γ point, dipole correction) then relaxed it for up to 12 steps, towards 0.12 eV/Å. Atoms tagged 0 stayed where the potentials put them, and those tagged 2 moved as one body. The undoped stacks' and crystalline oxides' values were calculated beforehand in our DFT code, with the same PAW files. A threshold shift is the vacuum step of a blank, which is the same stack with a layer of HfO₂, less this stack's. The learned potential is poor for open 4f shells, so it melted Y in place of Dy, and only the DFT relaxation tells the two apart. There Dy is trivalent, with its 4f electrons held in the core, so their levels are left out of the gap. The blank's layer has as many cations as this one. What HSE06 adds to the blank is taken from a blank with eight. No cell was tested for whether bonds still join the silica to the hafnia.", "check_against_measurements": "At this dose the method failed its check. With La, Al and Y, mean shifts from the blank were 0.37 V off, where predicting no shift gives 0.29, though the three came out in the measured order. From the stack with no layer, which wasn't the check's zero, they were 0.20 V off. The measured values were interpolated or scaled from other doses, and the other elements and quantities are unchecked at this one. Measured with Dy alone, in other stacks: about −0.25 V from a 1 nm cap, of which an unknown share reached the interface (Van Elshocht et al., Journal of Vacuum Science and Technology B 27, 209, 2009).", "limits": "There is no silicon channel, gate metal or fixed charge, and the layer was put at the interface by hand. The potentials have no explicit long-range electrostatics. PET-MAD's energies favour large dipoles more than r²SCAN's do, so it probably exaggerates differences between layers. The slab's free faces can set its gap. The melt's height is fixed by an assumed volume for each oxide, which the added thickness mostly repeats.", "note": "This is one small glass. Its step scatters from glass to glass by 0.6 to 1.2 V, depending on the layer, so only the mean of many is a prediction. A state's shares are as our DFT code divides it among the atoms, and another division would give other shares.", "caution": "Some of these results are doubtful; see the notes after them.", "zero_of_the_shifts": "The blank only adds HfO₂ to HfO₂, which should shift nothing, yet its vacuum step lies 0.41 ± 0.05 V from that of the stack with no layer, for an unknown cause. So the zero of these shifts is unsure by about that much, and those from the blank were mostly more negative than the measured ones.", "threshold_shift_of_all_cells_V": {"mean": -0.648, "standard_error": 0.07, "cells": 127, "mean_from_the_stack_with_no_layer": -0.243}, "r2SCAN": {"vacuum_step_hafnia_less_silica_eV": -1.201, "slab_gap_eV": 4.443, "highest_filled_state_shares": {"Si": 0.0, "O": 0.95, "Hf": 0.04, "Dy": 0.0}, "lowest_empty_state_shares": {"Si": 0.01, "O": 0.5, "Hf": 0.37, "Dy": 0.12}, "threshold_shift_V": -0.462, "largest_force_left_eV_per_angstrom": 0.066, "dopants": {"Dy": {"effective_coordination_number": 5.27, "oxygen_bond_angstrom": 2.253, "share_of_its_oxygens_on_Si": 0.41, "share_of_its_oxygens_on_Hf": 0.38}}, "Si_O_Si_bridges": 43, "oxygens_on_one_Si": 10, "O_O_bonds": 0}, "structure_from_the_learned_potentials": {"cell_angstrom": [10.5, 10.5, 31.0], "elements": "Si O O Si O O O O O O O O O O Si O O O O Si O Si O Si O O O Si O O Si O Si Si O O O O O Si O O Si Si Si Si Si O O O O O O Si Si O O O Si Si Si Si O O O O O O Si Si O O O O O Hf O O Hf Hf O O O Hf Hf O Hf O Hf O O Hf O O O O O O O O O O Hf Hf O Hf O Hf Hf Hf O O Hf O O O O O O O O Hf O O O O O O Hf O O Hf O Hf Hf O Hf O Hf Hf Hf O O O O O O Dy O O O Dy O Dy O O O Dy Dy O Dy Dy Dy O Dy O O O Dy O Dy O O Dy", "tags": "011000001100101101111111010100100110011011101011111001101100001100000110122221121212221222111222221221211121111121112211121121211222111122212122111111111111111111111111111111", "positions_angstrom": [[5.218, 5.362, 8.229], [7.806, 7.655, 11.645], [8.399, 3.738, 9.478], [4.324, 3.213, 6.34], [1.137, 1.319, 6.156], [6.629, 0.207, 6.358], [0.399, 10.289, 8.31], [4.559, 6.758, 7.67], [2.014, 2.299, 10.691], [1.74, 10.454, 12.001], [2.836, 3.386, 5.698], [2.194, 7.564, 6.886], [0.688, 8.607, 10.493], [7.838, 1.337, 8.476], [1.094, 2.849, 9.487], [9.169, 6.057, 10.302], [4.456, 1.588, 6.469], [8.816, 9.203, 9.692], [4.828, 6.427, 12.364], [7.52, 1.007, 12.211], [5.296, 5.493, 9.835], [4.726, 9.545, 9.635], [4.402, 9.962, 11.127], [4.801, 2.682, 12.862], [0.028, 6.51, 5.738], [1.825, 9.977, 14.926], [10.154, 7.907, 7.891], [8.363, 6.118, 11.694], [5.563, 3.87, 5.464], [4.366, 4.037, 7.763], [1.945, 1.566, 12.161], [4.326, 9.26, 6.518], [7.028, 4.199, 6.166], [9.56, 4.858, 9.324], [7.067, 5.136, 11.755], [3.38, 8.829, 8.882], [7.637, 2.713, 6.374], [6.147, 8.622, 9.736], [6.01, 1.613, 12.541], [1.472, 2.885, 6.435], [1.365, 8.031, 13.134], [7.14, 10.015, 11.728], [4.945, 7.101, 13.875], [0.607, 7.782, 6.568], [0.753, 9.149, 12.061], [0.201, 0.11, 6.689], [7.507, 8.871, 10.584], [9.862, 9.545, 12.756], [8.198, 1.093, 13.636], [3.494, 1.714, 12.798], [3.709, 8.243, 14.03], [1.792, 2.91, 8.026], [9.182, 0.542, 6.377], [5.479, 5.277, 11.423], [8.672, 2.158, 9.568], [9.522, 5.233, 7.787], [5.095, 3.164, 14.37], [10.253, 1.937, 9.406], [10.381, 8.952, 9.123], [7.81, 1.194, 6.874], [5.103, 0.162, 6.91], [3.623, 8.076, 7.457], [0.528, 4.346, 9.798], [8.259, 1.777, 11.061], [5.194, 0.178, 8.518], [0.514, 9.245, 5.854], [6.644, 5.122, 7.461], [0.252, 3.848, 5.962], [9.777, 5.136, 6.2], [2.124, 8.411, 14.552], [7.051, 8.836, 18.059], [8.309, 4.967, 5.478], [7.038, 1.881, 21.08], [5.439, 8.52, 23.711], [5.44, 5.802, 23.527], [1.942, 7.056, 25.108], [1.941, 5.802, 23.527], [0.209, 1.93, 21.701], [8.893, 6.149, 21.476], [5.437, 1.8, 25.1], [7.236, 9.918, 21.843], [3.687, 0.507, 25.465], [3.643, 9.921, 21.789], [7.188, 9.638, 23.997], [0.189, 4.393, 24.014], [1.936, 3.276, 23.718], [3.696, 8.647, 20.012], [7.185, 2.948, 25.534], [8.936, 1.801, 25.103], [8.938, 3.279, 23.722], [10.246, 4.816, 17.431], [3.651, 3.288, 19.349], [9.129, 2.287, 19.709], [7.188, 8.202, 25.53], [1.932, 0.552, 23.513], [8.942, 5.807, 23.533], [8.935, 0.554, 23.514], [1.94, 8.523, 23.71], [0.201, 7.178, 21.539], [0.186, 2.947, 25.536], [5.437, 0.55, 23.513], [7.507, 4.061, 18.013], [3.688, 4.39, 24.007], [1.978, 0.857, 21.293], [0.221, 4.673, 21.955], [5.322, 5.945, 21.376], [3.69, 8.204, 25.529], [2.004, 6.049, 21.393], [7.322, 3.602, 19.995], [0.241, 3.466, 20.368], [7.123, 7.152, 21.63], [3.614, 4.719, 21.863], [5.439, 7.054, 25.109], [2.007, 7.407, 19.644], [5.4, 4.358, 19.963], [3.837, 1.93, 21.12], [7.185, 0.506, 25.47], [3.692, 5.759, 25.482], [3.667, 7.219, 21.588], [1.786, 2.273, 19.703], [0.084, 0.871, 16.876], [3.689, 9.639, 23.993], [7.236, 4.641, 21.821], [5.464, 10.029, 19.886], [7.19, 5.759, 25.487], [1.7, 4.913, 15.474], [8.94, 8.525, 23.719], [0.145, 9.92, 21.809], [8.956, 0.787, 21.339], [5.439, 3.275, 23.715], [0.197, 5.76, 25.49], [1.935, 1.8, 25.101], [9.042, 4.812, 19.975], [5.399, 0.748, 21.459], [7.093, 8.602, 20.115], [7.55, 1.194, 17.149], [0.19, 9.641, 23.995], [0.184, 0.506, 25.47], [8.942, 7.058, 25.115], [0.192, 8.626, 20.104], [7.188, 4.393, 24.012], [1.692, 4.832, 19.78], [3.686, 2.948, 25.53], [0.193, 8.204, 25.529], [1.832, 9.979, 19.817], [9.046, 9.558, 15.363], [8.823, 7.39, 19.731], [10.087, 4.915, 14.914], [0.125, 8.545, 18.045], [0.891, 2.148, 13.197], [8.809, 6.529, 15.732], [8.467, 6.031, 17.82], [9.226, 6.006, 13.036], [1.633, 5.958, 17.642], [3.374, 4.593, 17.773], [4.75, 3.869, 11.793], [3.711, 9.222, 18.004], [4.911, 10.024, 13.249], [8.871, 9.853, 17.44], [5.46, 0.347, 15.282], [5.462, 0.004, 17.546], [1.733, 9.752, 17.235], [10.285, 0.705, 14.522], [4.505, 1.963, 18.234], [8.453, 8.036, 14.074], [1.885, 7.664, 15.964], [4.847, 6.035, 15.03], [6.183, 8.152, 13.866], [9.304, 2.666, 17.418], [9.038, 3.03, 15.312], [6.918, 1.963, 15.208], [5.392, 7.391, 19.825], [8.963, 9.962, 19.835], [3.716, 4.379, 15.671]]}, "structure_after_r2SCAN": {"cell_angstrom": [10.5, 10.5, 31.0], "elements": "Si O O Si O O O O O O O O O O Si O O O O Si O Si O Si O O O Si O O Si O Si Si O O O O O Si O O Si Si Si Si Si O O O O O O Si Si O O O Si Si Si Si O O O O O O Si Si O O O O O Hf O O Hf Hf O O O Hf Hf O Hf O Hf O O Hf O O O O O O O O O O Hf Hf O Hf O Hf Hf Hf O O Hf O O O O O O O O Hf O O O O O O Hf O O Hf O Hf Hf O Hf O Hf Hf Hf O O O O O O Dy O O O Dy O Dy O O O Dy Dy O Dy Dy Dy O Dy O O O Dy O Dy O O Dy", "tags": "011000001100101101111111010100100110011011101011111001101100001100000110122221121212221222111222221221211121111121112211121121211222111122212122111111111111111111111111111111", "positions_angstrom": [[5.218, 5.362, 8.229], [7.721, 7.671, 11.574], [8.382, 3.734, 9.475], [4.324, 3.213, 6.34], [1.137, 1.319, 6.156], [6.629, 0.207, 6.358], [0.399, 10.289, 8.31], [4.559, 6.758, 7.67], [2.053, 2.335, 10.625], [1.705, 10.502, 11.881], [2.836, 3.386, 5.698], [2.194, 7.564, 6.886], [0.698, 8.57, 10.452], [7.838, 1.337, 8.476], [1.086, 2.879, 9.47], [9.089, 6.09, 10.22], [4.456, 1.588, 6.469], [8.807, 9.215, 9.666], [4.801, 6.476, 12.329], [7.472, 1.034, 12.129], [5.319, 5.564, 9.814], [4.706, 9.555, 9.616], [4.368, 10.013, 11.082], [4.75, 2.742, 12.725], [0.028, 6.51, 5.738], [1.791, 10.117, 14.724], [10.154, 7.907, 7.891], [8.303, 6.147, 11.615], [5.563, 3.87, 5.464], [4.366, 4.037, 7.763], [1.943, 1.598, 12.079], [4.326, 9.26, 6.518], [7.028, 4.199, 6.166], [9.533, 4.86, 9.315], [7.023, 5.147, 11.756], [3.38, 8.829, 8.882], [7.637, 2.713, 6.374], [6.115, 8.624, 9.684], [5.986, 1.717, 12.378], [1.472, 2.885, 6.435], [1.311, 8.092, 13.043], [7.083, 10.048, 11.645], [4.909, 7.192, 13.819], [0.607, 7.782, 6.568], [0.72, 9.204, 11.972], [0.201, 0.11, 6.689], [7.471, 8.895, 10.518], [9.81, 9.627, 12.592], [8.081, 1.078, 13.585], [3.48, 1.731, 12.726], [3.668, 8.329, 13.934], [1.792, 2.91, 8.026], [9.182, 0.542, 6.377], [5.441, 5.32, 11.395], [8.686, 2.16, 9.549], [9.522, 5.233, 7.787], [5.05, 3.314, 14.195], [10.262, 1.953, 9.355], [10.381, 8.952, 9.123], [7.81, 1.194, 6.874], [5.103, 0.162, 6.91], [3.623, 8.076, 7.457], [0.496, 4.361, 9.812], [8.347, 1.768, 11.057], [5.194, 0.178, 8.518], [0.514, 9.245, 5.854], [6.644, 5.122, 7.461], [0.252, 3.848, 5.962], [9.777, 5.136, 6.2], [2.081, 8.538, 14.418], [6.84, 9.113, 17.778], [8.309, 4.967, 5.478], [6.838, 2.148, 20.736], [5.242, 8.818, 23.382], [5.243, 6.099, 23.198], [1.745, 7.353, 24.779], [1.744, 6.1, 23.198], [0.027, 2.214, 21.398], [8.698, 6.408, 21.155], [5.24, 2.098, 24.771], [7.049, 10.204, 21.524], [3.49, 0.805, 25.136], [3.444, 10.206, 21.467], [6.991, 9.936, 23.668], [-0.008, 4.691, 23.685], [1.739, 3.573, 23.389], [3.528, 8.918, 19.722], [6.989, 3.245, 25.205], [8.739, 2.098, 24.774], [8.742, 3.576, 23.392], [10.152, 4.942, 17.189], [3.488, 3.57, 19.13], [8.951, 2.54, 19.435], [6.991, 8.5, 25.202], [1.735, 0.849, 23.184], [8.746, 6.104, 23.204], [8.739, 0.851, 23.185], [1.744, 8.82, 23.381], [0.009, 7.45, 21.235], [-0.01, 3.244, 25.207], [5.24, 0.847, 23.184], [7.376, 4.255, 17.674], [3.492, 4.688, 23.678], [1.778, 1.127, 20.971], [0.015, 4.962, 21.63], [5.149, 6.223, 21.056], [3.494, 8.501, 25.2], [1.827, 6.336, 21.084], [7.141, 3.853, 19.661], [0.062, 3.743, 20.064], [6.931, 7.429, 21.336], [3.424, 4.984, 21.515], [5.243, 7.352, 24.78], [1.848, 7.676, 19.356], [5.249, 4.638, 19.662], [3.647, 2.207, 20.844], [6.989, 0.803, 25.14], [3.495, 6.056, 25.153], [3.495, 7.496, 21.3], [1.608, 2.544, 19.403], [-0.027, 1.038, 16.644], [3.493, 9.936, 23.664], [7.07, 4.911, 21.49], [5.28, 10.286, 19.6], [6.993, 6.057, 25.158], [1.666, 5.086, 15.288], [8.743, 8.822, 23.39], [-0.034, 10.211, 21.49], [8.771, 1.061, 21.023], [5.242, 3.572, 23.386], [0.0, 6.057, 25.161], [1.739, 2.098, 24.772], [8.857, 5.07, 19.644], [5.21, 1.027, 21.148], [6.899, 8.862, 19.821], [7.466, 1.412, 16.92], [-0.006, 9.938, 23.666], [-0.013, 0.803, 25.141], [8.745, 7.355, 24.786], [0.008, 8.882, 19.819], [6.992, 4.69, 23.683], [1.514, 5.098, 19.495], [3.49, 3.246, 25.202], [-0.003, 8.501, 25.2], [1.629, 10.245, 19.488], [9.102, 9.598, 15.192], [8.616, 7.642, 19.432], [10.067, 5.026, 14.718], [-0.066, 8.707, 17.787], [0.879, 2.224, 13.072], [8.77, 6.639, 15.498], [8.379, 6.197, 17.558], [9.23, 6.077, 12.902], [1.516, 6.167, 17.396], [3.262, 4.885, 17.586], [4.656, 3.92, 11.653], [3.57, 9.499, 17.737], [4.878, 10.105, 13.185], [8.704, 10.03, 17.196], [5.4, 0.575, 15.088], [5.312, 0.275, 17.3], [1.564, 9.906, 17.012], [10.202, 0.835, 14.355], [4.374, 2.278, 17.981], [8.423, 8.131, 13.9], [1.794, 7.84, 15.835], [4.794, 6.149, 14.992], [6.142, 8.246, 13.799], [9.24, 2.82, 17.178], [9.016, 3.132, 15.05], [6.872, 2.213, 15.012], [5.206, 7.65, 19.518], [8.789, 10.214, 19.538], [3.648, 4.467, 15.547]]}, "notes_on_the_results": {"known_limit": "Where our DFT code holds a lanthanide's 4f shell in the core, it uses pslibrary's PAW files with an added f projector. That projector was set by agreement with VASP, so a repeat in VASP isn't wholly independent. "}, "run_times": ["melt and quench of 2 cells with the learned potential PET-MAD, 64 runs (174 atoms): 2,479 to 5,408 s each on 4 vCPUs (AMD EPYC, Intel Xeon).", "r²SCAN relaxation in our DFT code, 127 runs (174 atoms): 151 to 1,354 s each on 16 vCPUs (AMD EPYC, Intel Xeon).", "HSE06 single point in our DFT code, 4 runs (174 atoms): 646 to 1,273 s each on 16 vCPUs (AMD EPYC, Intel Xeon)."]}